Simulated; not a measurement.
{"formula": "La3CoSn7", "space_group": "Amm2", "property": "plasma frequency and Fermi velocity", "method": {"name": "r²SCAN", "program": "The DFT code and BoltzTraP2 26.3.1", "known_error": "In our tests on 28 metals, its plasma frequencies missed the measured ones by 13% in the median and were mostly too high, most of all in the magnets Fe and FeSn, at 1.7 and 2.6 times the measured."}, "notes": ["BoltzTraP2 interpolated the bands from 872 irreducible k-points. The sums over the Fermi surface are at 300 K, without spin–orbit coupling. The plasma frequency is Drude's, unscreened. All electrons are taken to have one mean free path λ, which isn't calculated. Correlations that make electrons heavier are left out.", "The remaining notes are on the crystal's structure and ground state.", "r²SCAN puts the magnetic metals Cr, Fe and Co too low in energy beside many of their compounds, so one that has been made can seem unstable, most of all where that element is among its competing phases."], "values": {"plasma_frequency_eV": 3.13, "rms_fermi_velocity_1e5_m_per_s": 5.19, "resistivity_times_mean_free_path_1e-16_ohm_m2": 28.1, "lowest_plasma_frequency_eV": 1.58, "highest_plasma_frequency_eV": 3.79, "resistivity_times_mean_free_path_along_best_axis_1e-16_ohm_m2": 20.2, "resistivity_times_mean_free_path_along_worst_axis_1e-16_ohm_m2": 92.1}, "structure": {"cell": {"a": 4.612, "b": 4.556, "c": 27.963}, "sites": [["La", "2a", 0, 0, 0], ["La", "2a", 0, 0, 0.3693], ["La", "2b", 0.5, 0, 0.6814], ["Co", "2b", 0.5, 0, 0.5568], ["Sn", "2a", 0, 0, 0.186], ["Sn", "2a", 0, 0, 0.5931], ["Sn", "2a", 0, 0, 0.7763], ["Sn", "2b", 0.5, 0, 0.0929], ["Sn", "2b", 0.5, 0, 0.2776], ["Sn", "2b", 0.5, 0, 0.4673], ["Sn", "2b", 0.5, 0, 0.9002]], "relaxed_in": "r²SCAN", "starting_structure": "a calculated one, made by putting other elements into a structure from the Materials Project or the Crystallography Open Database and relaxing it with the learned potential PET-OMat"}, "ground_state": {"method": "r²SCAN", "program": "dft", "energy_above_hull_meV_per_atom": 7, "magnetic_order": "none"}, "notes_on_the_results": {"notes": ["The plasma frequency is 3.79 eV along b, 3.53 along a and 1.58 along c, with a root mean square of 3.13. On their own k-mesh, these sums have 0.37 states per eV and atom at the Fermi level.", "The resistivity times λ is 20.2 × 10⁻¹⁶ Ω m² along b, 21.5 along a and 92.1 along c, with a harmonic mean of 28.1."]}, "run_times": {"this_property": ["r²SCAN single point with band energies, 7 runs (11 atoms, 243 k-points): from 22 s (bands at 60 k-points) to 75 s (bands at 872 k-points) on 16 vCPUs, summing to 5.9 min.", "BoltzTraP2, band interpolation and Boltzmann transport, 4 runs (11 atoms, 5 bands): from 3 s (60 irreducible k-points) to 6 s (872 irreducible k-points) on 4 vCPUs (AMD EPYC), summing to 15 s.", "Together these used 95 vCPU-minutes."]}}